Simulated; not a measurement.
{"formula": "YPdAs", "space_group": "Pnma", "property": "phonon spectrum", "method": {"name": "harmonic phonons by finite displacements in r²SCAN", "program": "The DFT code for the forces and phonopy 4.13 for the interpolation, with our own scripts for the force constants and sums", "known_error": "In our tests on crystals that r²SCAN makes metals without moments, the entropy at 298 K was typically 2% from the measured one and at worst 13% too low (13 crystals), the highest optical frequency at Γ, without any longitudinal shift, typically 4% and at worst 14% (14), and the zone's boundary wasn't tested."}, "notes": ["The force constants are from frozen waves at 8 distinct wavevectors, on a superlattice that is at least 8 Å across.", "The electrons are smeared by 0.15 eV, which weakens any anomaly that comes from the Fermi surface.", "On a superlattice under 10 Å across the displacements may be off by 5% or more, since it has few of the long waves on which they rest.", "The sums over the modes are given whether or not the crystal survives to each temperature, and leave out anharmonicity, thermal expansion and the electrons' part.", "The k-points can move a metal's low modes far: in our tests a denser mesh raised one by half in one metal, and made a large imaginary one real in another.", "An instability that the Fermi surface causes between the calculated wavevectors could be missed, as could a weak one to a uniform strain.", "The Debye temperature is that of a Debye spectrum with the same mean frequency, and can lie far from the usual one, which rests on the sound waves.", "The dispersion's lines are in the reciprocal axes of the conventional cell, and run from Γ up to the wave that doubles the primitive cell. A point with * is interpolated, which is least sure for the lowest branches, and can make a real mode imaginary. On a superlattice under 10 Å across, a low mode with * can be off by half or more, as one was in our test of HfVGe.", "Wavevectors q are in the reciprocal axes of the conventional cell."], "caution": "Some of these results are doubtful; see the notes after them.", "structure": {"cell": {"a": 7.071, "b": 4.122, "c": 7.917}, "sites": [["Y", "4c", 0.0307, 0.25, 0.1923], ["Pd", "4c", 0.1445, 0.25, 0.5627], ["As", "4c", 0.2488, 0.25, 0.8802]], "relaxed_in": "r²SCAN", "starting_structure": "a calculated one from the Alexandria database"}, "values": {"has_imaginary_modes": false, "highest_frequency_cm-1": 228, "optical_frequencies_at_gamma_cm-1": [66, 72, 73, 77, 80, 80, 81, 90, 104, 105, 107, 112, 112, 126, 131, 131, 144, 144, 146, 172, 180, 181, 187, 188, 194, 196, 197, 197, 201, 210, 212, 213, 215], "frequencies_at_zone_boundary_cm-1": {"q = (0, 0, 1/2)": [48, 48, 50, 50, 78, 78, 80, 80, 94, 94, 96, 96, 101, 101, 106, 106, 124, 124, 140, 140, 144, 144, 172, 172, 186, 186, 187, 187, 198, 198, 206, 206, 209, 209, 215, 215], "q = (1/2, 0, 0)": [55, 55, 56, 56, 67, 67, 72, 72, 84, 84, 100, 100, 117, 117, 119, 119, 125, 125, 129, 129, 140, 140, 165, 165, 192, 192, 192, 192, 195, 195, 203, 203, 205, 205, 216, 216], "q = (1/2, 0, 1/2)": [61, 61, 63, 63, 71, 71, 74, 74, 94, 94, 94, 94, 115, 115, 117, 117, 126, 126, 130, 130, 142, 142, 162, 162, 193, 193, 195, 195, 197, 197, 203, 203, 205, 205, 206, 206], "q = (1/2, 1/2, 0)": [65, 65, 65, 65, 82, 82, 82, 82, 101, 101, 101, 101, 123, 123, 123, 123, 138, 138, 138, 138, 150, 150, 150, 150, 188, 188, 188, 188, 201, 201, 201, 201, 220, 220, 220, 220], "q = (1/2, 1/2, 1/2)": [66, 66, 66, 66, 85, 85, 85, 85, 105, 105, 105, 105, 122, 122, 122, 122, 137, 137, 137, 137, 147, 147, 147, 147, 186, 186, 186, 186, 203, 203, 203, 203, 220, 220, 220, 220], "q = (0, 1/2, 0)": [66, 66, 68, 68, 82, 82, 83, 83, 95, 95, 106, 106, 115, 115, 119, 119, 139, 139, 146, 146, 152, 152, 157, 157, 183, 183, 190, 190, 203, 203, 204, 204, 214, 214, 227, 227], "q = (0, 1/2, 1/2)": [67, 67, 68, 68, 81, 81, 90, 90, 102, 102, 102, 102, 117, 117, 124, 124, 124, 124, 144, 144, 150, 150, 158, 158, 190, 190, 192, 192, 202, 202, 202, 202, 213, 213, 228, 228]}, "dispersion_cm-1": {"(ζ, 0, 0)": {"ζ = 0": [0, 0, 0, 66, 72, 73, 77, 80, 80, 81, 90, 104, 105, 107, 112, 112, 126, 131, 131, 144, 144, 146, 172, 180, 181, 187, 188, 194, 196, 197, 197, 201, 210, 212, 213, 215], "ζ = 1/4*": [29, 32, 49, 65, 70, 73, 73, 78, 81, 83, 87, 109, 110, 110, 111, 115, 121, 128, 133, 138, 143, 151, 158, 176, 185, 187, 189, 195, 195, 196, 200, 202, 207, 211, 212, 216], "ζ = 1/2": [55, 55, 56, 56, 67, 67, 72, 72, 84, 84, 100, 100, 117, 117, 119, 119, 125, 125, 129, 129, 140, 140, 165, 165, 192, 192, 192, 192, 195, 195, 203, 203, 205, 205, 216, 216]}, "(0, ζ, 0)": {"ζ = 0": [0, 0, 0, 66, 72, 73, 77, 80, 80, 81, 90, 104, 105, 107, 112, 112, 126, 131, 131, 144, 144, 146, 172, 180, 181, 187, 188, 194, 196, 197, 197, 201, 210, 212, 213, 215], "ζ = 1/4*": [48, 50, 70, 74, 76, 76, 81, 83, 86, 87, 92, 102, 111, 119, 121, 122, 126, 127, 133, 136, 146, 163, 166, 168, 178, 187, 188, 189, 199, 199, 203, 204, 211, 216, 218, 219], "ζ = 1/2": [66, 66, 68, 68, 82, 82, 83, 83, 95, 95, 106, 106, 115, 115, 119, 119, 139, 139, 146, 146, 152, 152, 157, 157, 183, 183, 190, 190, 203, 203, 204, 204, 214, 214, 227, 227]}, "(0, 0, ζ)": {"ζ = 0": [0, 0, 0, 66, 72, 73, 77, 80, 80, 81, 90, 104, 105, 107, 112, 112, 126, 131, 131, 144, 144, 146, 172, 180, 181, 187, 188, 194, 196, 197, 197, 201, 210, 212, 213, 215], "ζ = 1/4*": [26, 28, 51, 62, 66, 75, 79, 80, 80, 86, 94, 103, 105, 105, 109, 111, 121, 134, 134, 137, 144, 148, 172, 176, 184, 186, 187, 190, 194, 199, 202, 207, 208, 213, 213, 214], "ζ = 1/2": [48, 48, 50, 50, 78, 78, 80, 80, 94, 94, 96, 96, 101, 101, 106, 106, 124, 124, 140, 140, 144, 144, 172, 172, 186, 186, 187, 187, 198, 198, 206, 206, 209, 209, 215, 215]}}, "density_of_states": {"bin_width_cm-1": 20, "percent_of_modes": [0, 1, 3, 13, 12, 12, 13, 8, 5, 15, 16, 2]}, "mean_frequency_cm-1": 138, "mean_frequency_by_element_cm-1": {"Y": 151, "Pd": 95, "As": 169}, "debye_temperature_of_the_mean_frequency_K": 265, "widest_gap_cm-1": 0, "zero_point_energy_meV_per_atom": 25.7, "vibrational_free_energy_meV_per_atom": {"50 K": 25, "100 K": 20, "200 K": -2, "298 K": -36, "600 K": -183, "1000 K": -438}, "vibrational_entropy_J_per_K_mol_atoms": {"50 K": 4.4, "100 K": 13.9, "200 K": 28.3, "298 K": 37.6, "600 K": 54.7, "1000 K": 67.3}, "isochoric_heat_capacity_J_per_K_mol_atoms": {"50 K": 9.1, "100 K": 17.9, "200 K": 22.8, "298 K": 23.9, "600 K": 24.7, "1000 K": 24.8}, "isochoric_specific_heat_at_298_K_J_per_g_K": 0.266, "mean_on_site_force_constant_N_per_m": {"Y": 128, "Pd": 64, "As": 136}, "rms_displacement_along_one_axis_at_298_K_Å": {"Y": 0.074, "Pd": 0.103, "As": 0.076}, "rms_displacement_along_one_axis_at_0_K_Å": {"Y": 0.037, "Pd": 0.043, "As": 0.039}, "rms_displacement_by_axis_at_298_K_Å": {"Y": {"a": 0.074, "b": 0.075, "c": 0.074}, "Pd": {"a": 0.119, "b": 0.099, "c": 0.088}, "As": {"a": 0.078, "b": 0.072, "c": 0.078}}}, "ground_state": {"method": "r²SCAN", "program": "dft", "energy_above_hull_meV_per_atom": 0, "magnetic_order": "none"}, "notes_on_the_results": {"notes": ["The zone's boundary is listed only where a wave doubles the cell. The softest mode there has 56% of its kinetic energy on Pd, 24% on Y and 19% on As, and moves the atoms mostly along a. Pd moves furthest.", "The spectrum has no gap wider than 6 cm⁻¹.", "It's calculated as a metal, without LO–TO splitting, so if the real crystal has a gap, the top of each band of modes may be too low.", "The remaining notes are on the crystal's structure and ground state.", "The ground state's bands, in r²SCAN, touch or overlap only slightly, and that functional can close a real gap."]}, "run_times": {"this_property": ["r²SCAN single point (12 atoms, 256 k-points): 27 s on 4 vCPUs (AMD EPYC).", "r²SCAN single point, 50 runs: from 20 s (12 atoms, 256 k-points) to 77 s (24 atoms, 128 k-points) on 16 vCPUs, summing to 40 min.", "phonopy, phonon spectrum and thermal properties from given force constants (12 atoms): 1 s on 4 vCPUs (Intel Xeon).", "phonopy, phonon density of states from given force constants (12 atoms): 1 s on 4 vCPUs (Intel Xeon).", "phonopy, phonon dispersion from given force constants (12 atoms): 1 s on 4 vCPUs (Intel Xeon).", "Together these used 11 vCPU-hours."]}}